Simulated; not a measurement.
{"formula": "CaLa2Mg2", "space_group": "Cmcm", "property": "electric field gradients and quadrupole couplings", "method": {"name": "r²SCAN", "program": "dft", "known_error": "In our tests on 74 crystals, none a known magnet or with a U, 83 quadrupole couplings lay typically 10% from the measured ones, but small ones can be far off, and in four salts with nearly degenerate d orbitals Fe's Mössbauer splittings were mostly 1.6 to 3 times too large."}, "notes": ["The gradients are for atoms at rest. Vzz is the tensor's principal value of largest size. A coupling is the size of eQVzz/h, for the isotope's tabulated quadrupole moment Q (Stone, IAEA, INDC(NDS)-0833, 2021). A site's number counts its element's sites in the structure's order.", "The gradients are those of the magnetic state, whose order, uneven filling of the orbitals or slight distortion can give a site a gradient or an asymmetry that the structure's symmetry forbids. Where it makes a site's atoms differ, the largest is given. An NQR line leaves out the hyperfine field of that order, which would split it."], "caution": "Some of these results are doubtful; see the notes after them.", "values": {"sites": {"Ca": {"Vzz_1e21_V_per_m2": 1.28, "asymmetry": 0.7, "isotope": "43Ca", "quadrupole_coupling_size_MHz": 1.26, "highest_NQR_line_MHz": 0.256}, "La1": {"Vzz_1e21_V_per_m2": -12.9, "asymmetry": 0.94, "Vzz_axis": "along b", "isotope": "139La", "quadrupole_coupling_size_MHz": 64.1, "highest_NQR_line_MHz": 12.4}, "La2": {"Vzz_1e21_V_per_m2": 1.87, "asymmetry": 0.11, "Vzz_axis": "along c", "isotope": "139La", "quadrupole_coupling_size_MHz": 9.3, "highest_NQR_line_MHz": 1.99}, "Mg1": {"Vzz_1e21_V_per_m2": -0.08, "asymmetry": 0.85, "isotope": "25Mg", "quadrupole_coupling_size_MHz": 0.368, "highest_NQR_line_MHz": 0.1}, "Mg2": {"Vzz_1e21_V_per_m2": -0.06, "asymmetry": 0.06, "isotope": "25Mg", "quadrupole_coupling_size_MHz": 0.299, "highest_NQR_line_MHz": 0.09}}}, "structure": {"cell": {"a": 3.867, "b": 29.96, "c": 5.678}, "sites": [["Ca", "4c", 0, 0.1489, 0.25], ["La", "4c", 0, 0.7659, 0.25], ["La", "4c", 0, 0.9559, 0.25], ["Mg", "4c", 0, 0.3618, 0.25], ["Mg", "4c", 0, 0.5547, 0.25]], "relaxed_in": "r²SCAN", "starting_structure": "a calculated one from the Alexandria database"}, "ground_state": {"method": "r²SCAN", "program": "dft", "energy_above_hull_meV_per_atom": 35, "magnetic_order": "ferromagnetic", "kind_of_order_is_decided_in_this_method": false}, "notes_on_the_results": {"notes": ["At Ca, Mg1 and Mg2, a coarser mesh of k-points may change the gradient by up to a quarter, or by 0.04 × 10²¹ V/m² where it is small.", "Where the asymmetry is near 1, Vzz's sign and axis say little.", "The remaining notes are on the crystal's structure and ground state.", "The magnetic order is undecided, since the lowest states are too close to rank with confidence. DFT often gives a metal weak moments that the real one lacks, so this one's may not be real."]}, "run_times": {"this_property": ["r²SCAN single point with electric field gradients, 2 runs (10 atoms, spin-polarised): 60 s (720 k-points) and 2.7 min (1,875 k-points) on 16 vCPUs (AMD EPYC)."]}}